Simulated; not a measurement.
{"formula": "Ni5GaAl4", "space_group": "P4/mmm", "property": "relaxed structure and formation energy", "method": {"name": "r²SCAN", "program": "dft", "known_error": "On alloys and other crystals with few anions or none in our tests, it missed measured formation enthalpies by 0.05 eV per atom and volumes by 1.5% on average. Its competing phases and elements may have used one too. Put on one zero, their energies agreed within 0.13 meV per atom in nine of ten, but about one magnetic run in fifty ended in another state."}, "notes": ["A learned potential took the relaxation's first steps, and DFT finished it. No distortion of lower symmetry was looked for, except any that an order of spins or orbitals brings, so the crystal may be unstable against one.", "The hull is built from a list of measured and predicted phases of these elements, in the same method. Most of those were relaxed by a learned potential and then loosely by DFT, which in a few left the potential's cell as it was.", "In our tests the cohesive energies of 22 transition metals missed by 0.4 eV per atom on average, and a compound carries its elements' errors in proportion.", "The states at the Fermi level are averaged over about 0.1 eV.", "A label such as Ni1 counts that element's sites, in the structure's order.", "The formation energy is relative to ferromagnetic fcc Ni, α-Ga and fcc Al.", "Our list of phases has no other structure of this formula, so none was compared."], "values": {"formation_energy_eV_per_atom": -0.615, "energy_above_hull_meV_per_atom": 6, "cohesive_energy_eV_per_atom": 4.66, "band_gap_eV": 0.0, "states_at_fermi_level_per_eV_per_atom": 0.4, "unenhanced_sommerfeld_coefficient_mJ_per_K2_per_mol_of_atoms": 0.94, "density_g_per_cm3": 6.65, "volume_Å3_per_atom": 11.77, "magnetic_order": "none", "dimensions_of_bonding": 3, "is_polar": false, "nearest_neighbours_Å": {"Ni–Al": 2.48, "Ni–Ga": 2.49}, "neighbours": {"Ni1": "8 Al at 2.48 Å and 6 Ni (2 at 2.86 and 4 at 2.87 Å)", "Ni2": "8 Al at 2.48 Å and 6 Ni (1 at 2.85, 1 at 2.86 and 4 at 2.87 Å)", "Ni3": "4 Al at 2.48 Å, 4 Ga at 2.49 Å and 6 Ni (1 at 2.85, 4 at 2.87 and 1 at 2.88 Å)", "Ga": "8 Ni at 2.49 Å, 2 Al at 2.87 Å and 4 Ga at 2.87 Å", "Al1": "8 Ni at 2.48 Å and 6 Al (1 at 2.85, 1 at 2.86 and 4 at 2.87 Å)", "Al2": "8 Ni at 2.48 Å, 5 Al (1 at 2.85 and 4 at 2.87 Å) and 1 Ga at 2.87 Å"}, "lowest_mixture_of_other_formulas": [{"formula": "NiAl", "space_group": "Pm-3m", "share_of_atoms": 0.8, "formation_energy_eV_per_atom": -0.676, "structure_is_from": "the Materials Project"}, {"formula": "NiGa", "space_group": "P6/mmm", "share_of_atoms": 0.2, "formation_energy_eV_per_atom": -0.402, "structure_is_by_analogy": true}], "energy_above_that_mixture_meV_per_atom": 6}, "structure": {"cell": {"a": 2.87, "c": 14.293}, "sites": [["Ni", "1a", 0, 0, 0], ["Ni", "2g", 0, 0, 0.1998], ["Ni", "2g", 0, 0, 0.3994], ["Ga", "1d", 0.5, 0.5, 0.5], ["Al", "2h", 0.5, 0.5, 0.0999], ["Al", "2h", 0.5, 0.5, 0.2995]], "relaxed_in": "r²SCAN", "before_relaxation": {"source": "a calculated one from the Alexandria database", "space_group": "P4/mmm", "cell": {"a": 2.906, "c": 14.372}, "sites": [["Ni", "1a", 0, 0, 0], ["Ni", "2g", 0, 0, 0.1993], ["Ni", "2g", 0, 0, 0.3985], ["Ga", "1d", 0.5, 0.5, 0.5], ["Al", "2h", 0.5, 0.5, 0.0997], ["Al", "2h", 0.5, 0.5, 0.2989]]}}, "notes_on_the_results": {"notes": ["The NiGa in the mixture lies 41 meV per atom below a measured form, which is in space group Pm-3m (COD 1523760).", "The relaxed crystal is itself among the listed phases, one from Alexandria.", "No lower state came from starting with parallel or opposed spins."]}, "run_times": {"relaxation_and_ground_state": ["The learned potential PET-OMat, first guess at the structure, which DFT may not use (10 atoms): 7 s on 4 vCPUs (Intel Xeon).", "r²SCAN single point, 13 runs: from 7 s (10 atoms, 72 k-points, spin-polarised) to 20 s (10 atoms, 288 k-points, spin-polarised, light settings) on 4 vCPUs, summing to 3.1 min.", "r²SCAN relaxation (10 atoms, 324 k-points, 5 steps): 19 s on 4 vCPUs (AMD EPYC).", "r²SCAN single point with band energies (10 atoms, 392 k-points, bands at 198 k-points): 8 s on 16 vCPUs (AMD EPYC).", "Together these used 16 vCPU-minutes."]}}